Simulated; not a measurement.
{"formula": "Sc3FeRh4", "space_group": "P4/mmm", "property": "altermagnetism and spin splitting", "method": {"name": "r²SCAN", "program": "dft", "known_error": "Its classing of a given order agreed with a second analysis for all 137 antiferromagnets in our tests, so it is as sure as the calculated order and structure."}, "notes": ["The remaining notes are on the crystal's structure and ground state.", "r²SCAN puts the magnetic metals Cr, Fe and Co too low in energy beside many of their compounds, so one that has been made can seem unstable, most of all where that element is among its competing phases.", "r²SCAN can give a metal moments that are too large, or that the real one lacks, and can choose the wrong order."], "values": {"is_altermagnet": false, "largest_spin_moment_within_a_sphere_μB": 3.53}, "structure": {"cell": {"a": 3.166, "c": 12.56}, "sites": [["Sc", "1a", 0, 0, 0], ["Sc", "2g", 0, 0, 0.2583], ["Fe", "1b", 0, 0, 0.5], ["Rh", "2h", 0.5, 0.5, 0.129], ["Rh", "2h", 0.5, 0.5, 0.3875]], "relaxed_in": "r²SCAN", "starting_structure": "a calculated one from the Alexandria database"}, "ground_state": {"method": "r²SCAN", "program": "dft", "energy_above_hull_meV_per_atom": 34, "magnetic_order": "antiferromagnetic"}, "notes_on_the_results": {"notes": ["In the calculated order, spins are parallel out to 11.42 Å, and opposed in all of the Fe–Fe pairs at 12.56 Å and in none at 12.67 Å. The real crystal's pattern can be another.", "It isn't an altermagnet, since a translation takes one spin's atoms to the other's, which makes the two spins' bands the same at every k-point. None of the orders that were searched is one."]}}